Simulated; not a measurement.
{"formula": "ZnInGaO4", "space_group": "R3m", "property": "point defect", "of": {"defect": "Ba on Zn's site"}, "method": {"name": "r²SCAN supercell at one k-point, searched from several starting structures in PBEsol, relaxed in VASP, given its energies by single points in our DFT code, corrected for its size, and set against HSE06's band edges, with VASP's changes of energy in a larger supercell of 175 atoms", "program": "VASP 6.6.1 for the supercells' structures, with our DFT code for their energies, our DFT code for the band edges and the permittivity, and pydefect 0.10.1 for the correction", "known_error": "This sort of defect wasn't checked systematically, but donors' levels deeper than 0.1 eV were 0.4 eV from measured ones on average, and anion vacancies' 0.6 eV; formation energies were 0.5 eV off for Schottky and Frenkel pairs, nearly all in halides, and a like calculation of neutral oxygen vacancies was 0.8 eV off; those tests had no larger supercell. All those tests but the oxygen vacancies' had VASP's energies for the supercells, and not our DFT code's. The cells weren't relaxed again in our DFT code, which would usually change the energies only slightly."}, "notes": ["Charges from +2 to −2 were calculated, in a supercell of 63 atoms whose images lie 9.9 Å apart. There, at one mean-value k-point, away from Γ, VASP relaxed 22 defect structures with PBEsol, and then, with r²SCAN, the best at each charge that the defect held. A relaxation stops, often at its first step in the second functional, once it is predicted to gain under 4 meV more in the first or 8 meV in the second, and that gain is counted. One that runs out of steps may have up to 50 meV left. The size correction (after Kumagai and Oba) uses a static permittivity of 9.4 to 13.0 by axis.", "O₂ is taken as no richer than at 1000 K and 1 bar, and all else is at 0 K.", "The remaining notes are on the crystal's structure and ground state.", "The gap of an oxide of Zn, Cd, In or tetravalent Sn in r²SCAN is often half the real one."], "caution": "Some of these results are doubtful; see the notes after them.", "values": {"host_band_gap_eV": 3.01, "stable_charges": [0], "transition_levels": [], "formation_energy_with_fermi_level_at_valence_band_top_eV": {"0": 2.54}, "formation_energy_with_fermi_level_in_mid_gap_eV": 2.54, "growth_for_these_energies": {"favours_the_defect": "most", "chemical_potentials_from_elements_at_0_K_eV": {"Ba": -5.26, "Zn": -2.17}, "in_equilibrium_with": ["the phases into which the crystal would decompose, in its place", "solid ZnGa₂O₄ from the Materials Project", "solid BaGa₂O₄ (structure by analogy)"]}}, "structure": {"cell": {"a": 3.311, "c": 25.764}, "sites": [["Zn", "3a", 0, 0, 0], ["In", "3a", 0, 0, 0.2157], ["Ga", "3a", 0, 0, 0.4316], ["O", "3a", 0, 0, 0.0977], ["O", "3a", 0, 0, 0.3553], ["O", "3a", 0, 0, 0.5074], ["O", "3a", 0, 0, 0.9235]], "relaxed_in": "r²SCAN", "starting_structure": "a calculated one from the Materials Project"}, "ground_state": {"method": "r²SCAN", "program": "our DFT code", "energy_above_hull_meV_per_atom": 22, "magnetic_order": "none"}, "notes_on_the_results": {"notes": ["Aligned by the mean electrostatic potential, HSE06's valence-band top lies 0.96 eV below r²SCAN's, and its conduction-band bottom 0.29 eV above r²SCAN's, whose gap is 1.76 eV with the supercell's settings. Unless it is said below, a deep level stays put while those edges move, so its depth changes by that edge's shift.", "The formation energies and levels are from single points in our DFT code with r²SCAN, at the same k-point, on the structures that VASP relaxed: the perfect cell's and the defect's at charges of +2, +1 and 0, and also as the trapped hole distorts it. The elements' energies are our DFT code's too, as the chemical potentials are. The structures, the spins, the orbitals that decide which states count, the changes in the larger supercell and the relaxation that follows a capture are VASP's. So are r²SCAN's own gap and band edges above, and the energy by which the perfect crystal traps a carrier, which therefore compares only roughly with the energies here.", "With r²SCAN, VASP also relaxed the states that are stable or nearly so in a larger supercell, of 175 atoms whose images lie 12.8 Å apart, and corrected them likewise. That changed their energies by −0.21 eV at +1 with the hole trapped and −0.29 eV at 0. The results include those changes, while the structures, the relaxation that follows a capture and any other state's energy are the first cell's. Counting from the valence-band top, the first cell alone gave (+1/0) at 0.46 eV. Not all of that is settled. A still larger cell might move the formation energy by up to as much again, either way.", "At a charge of 0, it has 5 O at 2.34 to 2.71 Å, where Zn had 5 O at 1.97 to 2.52 Å, and lies 0.4 Å off the site. At a charge of +1 the defect has the localised hole. 51% of its orbital is on one O, with 15% in all on two Zn nearby. The O's 2 bonds to Zn, of 1.94 Å, hardly change, its bond to Ga, of 1.94 Å, lengthens by 0.18 Å, and its bond to Ba, of 2.49 Å, lengthens by 0.04 Å.", "At a charge of +2 it or the atoms near it can rearrange, but the best such structure that was found misses being stable by 0.73 eV where it comes nearest: it has 6 O at 2.39 to 2.90 Å, where Zn had 4 O at 1.99 Å, and lies 1.1 Å off the site, and one O atom has moved 1.5 Å off its site, and two O have formed a bond of 1.53 Å.", "These energies put the crystal 22 meV per atom above its competing phases of other formulas, which is within the functional's error, so it is taken as level with them, which narrows the chemical potentials' range or fixes them.", "The following capture's numbers are only for information, and aren't settled, since the energy of one of its two charges isn't. At a charge of +1 the defect can capture an electron from the conduction-band bottom, which frees 2.63 eV. The atoms then move, by 1.8 amu^½ Å in mass-weighted distance, and give 0.62 eV to phonons, so the emission peaks at 2.01 eV. Of that relaxation, 0.28 eV is the correction for the cell's size, mostly for the ions' polarisation beyond it. The motion and its forces are only those within the cell. By the forces that set off that motion, the phonons' mean energy is 51 meV, and so the Huang–Rhys factor is 12. That makes the band 0.42 eV wide at half its height in the cold, and 0.48 eV at 300 K. The two states' parabolas cross 1.6 eV up, which is the classical barrier to capture without light. Any error in HSE06's gap passes into these energies.", "A hole traps itself beside it by 0.38 eV, and in the perfect crystal by perhaps 0.25 eV, both by VASP, so the defect hardly binds it, and the energy and levels at a charge of +1 aren't counted.", "These numbers aren't settled, and are only for information. With the Fermi level at the valence-band top, the formation energy came out at 2.90 eV at a charge of +2 and 2.17 eV at +1. A localised carrier's energy is from an orbital of the distorted cell without it, and moves with its band edge from r²SCAN to HSE06. Counted from the valence-band top, the runs put the level (+1/0) at 0.38 eV.", "In GaN, two holes that spread as far over their neighbours as this one still came out about 0.2 eV too deep in the larger supercell. An electron that might trap itself beside it wasn't sought. Only the nearest neighbours are listed, so longer bonds may be left out. HSE06 often makes so wide a gap too narrow, by a few tenths of an eV or, in the widest, by over 2 eV, so levels may lie further from one edge or both than is given, and one just inside the true gap may be missed. The edges' error also passes into the formation energies of charged states, and of those with a shallow or localised carrier.", "This defect has settled charges or levels only in r²SCAN, so no other functional confirms them."]}, "run_times": {"this_property": ["Our DFT code, r²SCAN single point, 6 runs: from 4 s (7 atoms, 121 k-points) to 48 s (63 atoms, 1 k-point, spin-polarised, charged cell) on 4 vCPUs, summing to 2.0 min.", "Our DFT code, HSE06 single point with band energies (7 atoms, 121 k-points, bands at 3 k-points): 31 s on 16 vCPUs (AMD EPYC).", "Our DFT code, r²SCAN single point with band energies, 2 runs (7 atoms, 432 k-points): 5 s (bands at 4 k-points) and 11 s (bands at 19 k-points) on 4 vCPUs.", "Our DFT code, r²SCAN DFPT Γ-point phonons, permittivity and Born charges with their ground state (7 atoms, 256 k-points, further k-points of its own for the field's response): 15 s on 16 vCPUs (AMD EPYC).", "pydefect, finite-size charge corrections, 27 runs: 1 to 4 s each on 4 vCPUs, summing to 67 s.", "Its runs, timed or not, include those on the perfect crystal, and any on an element, but not those behind its hull of competing phases."]}}